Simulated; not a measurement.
{"material": "amorphous SiO₂/largely crystalline HfO₂ with an oxide layer of 75% Ce and 25% Lu", "family": "dipole layers between amorphous silica and largely crystalline hafnia", "design": {"dopant": "Lu", "codopant": "Ce", "share": 75}, "added_cations_1e14_per_cm2": {"Ce": 5.44, "Lu": 1.81}, "method": "Learned potentials made this structure. NEP89 quenched the two films, and PET-MAD relaxed them, and then, with every mass set to 25 u, melted the middle of the stack at 5000 K, held it at 3200 K for 4.5 ps, cooled it to 1400 K in 9 ps and then to 100 K, and relaxed it. r²SCAN at 500 eV (PAW, Γ point, dipole correction) then relaxed it for up to 12 steps, towards 0.12 eV/Å. Atoms tagged 0 stayed where the potentials put them, and those tagged 2 moved as one body. The undoped stacks' and crystalline oxides' values were calculated beforehand in the DFT code, with the same PAW files. A threshold shift is the vacuum step of a blank, which is the same stack with a layer of HfO₂, less this stack's.", "check_against_measurements": "This method missed its check: for six elements, differences between mean shifts were 0.32 V off, where 0.25 was allowed and predicting no change gives 0.44. That supports a large change's direction, and not its size. The other quantities are unchecked. No measured shift was compared for Ce. No measured shift was compared for Lu.", "limits": "There is no silicon channel, gate metal or fixed charge, and the layer was put at the interface by hand. The potentials have no explicit long-range electrostatics. PET-MAD's energies favour large dipoles more than r²SCAN's do, so it probably exaggerates differences between layers. The slab's free faces can set its gap. The melt's height is fixed by an assumed volume for each oxide, which the added thickness mostly repeats.", "note": "This is one small glass. Its step scatters from glass to glass by 0.6 to 1.2 V, depending on the layer, so only the mean of many is a prediction. A state's shares are as the DFT code divides it among the atoms, and another division would give other shares.", "zero_of_the_shifts": "The blank only adds HfO₂ to HfO₂, which should shift nothing, yet its vacuum step lies 0.26 ± 0.05 V from that of the stack with no layer, for an unknown cause. So the zero of these shifts is unsure by about that much, and those from the blank were mostly more negative than the measured ones.", "threshold_shift_of_all_cells_V": {"mean": -0.427, "standard_error": 0.062, "cells": 127, "mean_from_the_stack_with_no_layer": -0.159}, "r2SCAN": {"vacuum_step_hafnia_less_silica_eV": -0.572, "slab_gap_eV": 0.466, "highest_filled_state_shares": {"Si": 0.0, "O": 0.94, "Hf": 0.05, "Ce": 0.01, "Lu": 0.0}, "lowest_empty_state_shares": {"Si": 0.0, "O": 0.04, "Hf": 0.0, "Ce": 0.96, "Lu": 0.0}, "threshold_shift_V": -0.28, "largest_force_left_eV_per_angstrom": 1.044, "dopants": {"Ce": {"effective_coordination_number": 4.54, "oxygen_bond_angstrom": 2.208, "share_of_its_oxygens_on_Si": 0.52, "share_of_its_oxygens_on_Hf": 0.48}, "Lu": {"effective_coordination_number": 4.45, "oxygen_bond_angstrom": 2.177, "share_of_its_oxygens_on_Si": 0.33, "share_of_its_oxygens_on_Hf": 0.56}}, "Si_O_Si_bridges": 39, "oxygens_on_one_Si": 18, "O_O_bonds": 0}, "structure_from_the_learned_potentials": {"cell_angstrom": [10.5, 10.5, 29.0], "elements": "Si O Si O O O O O O Si O O O O Si Si O Si O Si O O O O Si O Si Si O O Si O O Si Si Si O O O Si O Si O O O Si Si Si Si O O O O O O O O O O O Si Si O O Si O O Si O O O O O O O Hf Hf O O Hf O O O Hf O O Hf O Hf O O Hf O Hf O O Hf Hf O O Hf O O Hf O O O O Hf Hf Hf O O O O O Hf O Hf O O O O O O O O Hf Hf O O O Hf Hf Hf O O O O O O Hf Hf O Ce Ce O Ce O O O O Ce Lu O O O O Ce O Lu O O O O O Ce", "tags": "00010100001101010001111001111001111101100101001000011001000111011110001111212111112121212121211111221211212122221112212222211211122122121222122211111111111111111111111", "positions_angstrom": [[9.522, 5.212, 6.228], [1.116, 10.161, 7.439], [8.882, 2.516, 6.221], [8.095, 2.868, 17.849], [2.77, 6.05, 5.396], [6.984, 1.713, 13.128], [8.828, 3.955, 5.444], [6.67, 3.954, 8.794], [2.35, 8.626, 5.514], [1.227, 9.735, 5.849], [4.915, 9.05, 16.844], [4.664, 2.936, 13.038], [7.623, 1.512, 5.954], [4.145, 8.454, 9.658], [9.323, 7.994, 6.168], [3.37, 4.537, 8.989], [2.025, 3.406, 5.133], [4.542, 7.228, 8.679], [2.175, 1.933, 7.184], [0.731, 2.292, 13.081], [2.101, 1.531, 13.428], [0.197, 1.28, 8.984], [0.885, 3.314, 11.785], [5.944, 7.46, 7.86], [6.15, 8.318, 6.48], [2.86, 9.335, 11.616], [5.813, 6.133, 18.936], [10.299, 8.122, 9.243], [2.694, 0.226, 9.383], [8.635, 5.38, 7.596], [1.447, 2.0, 5.727], [7.185, 3.388, 15.21], [6.034, 2.306, 10.815], [5.495, 1.782, 12.336], [9.448, 6.462, 11.677], [1.678, 4.754, 11.58], [1.71, 0.561, 5.006], [4.185, 3.164, 9.263], [4.978, 0.244, 12.227], [3.375, 7.465, 5.964], [9.518, 6.581, 5.386], [7.1, 1.834, 14.82], [7.717, 8.217, 6.06], [4.412, 5.772, 9.364], [3.365, 7.484, 7.589], [2.111, 4.739, 6.11], [2.719, 9.19, 10.018], [8.258, 4.146, 8.571], [6.875, 0.624, 7.12], [3.033, 4.495, 7.405], [9.944, 7.774, 7.674], [8.457, 1.365, 10.243], [0.531, 5.869, 12.06], [5.924, 9.937, 6.573], [8.842, 2.826, 7.819], [9.626, 9.507, 9.728], [4.935, 7.755, 5.509], [0.576, 4.932, 6.608], [10.242, 9.147, 5.48], [1.413, 8.3, 9.589], [9.226, 0.464, 9.148], [5.73, 2.675, 9.233], [5.98, 1.523, 8.113], [9.639, 6.922, 10.118], [4.239, 9.293, 12.523], [9.072, 4.141, 9.94], [3.767, 9.241, 14.072], [1.67, 0.915, 8.336], [10.326, 1.927, 5.85], [8.086, 10.448, 7.966], [2.097, 4.728, 9.98], [9.964, 1.366, 12.688], [8.627, 8.818, 20.215], [6.566, 4.668, 19.122], [1.452, 4.67, 23.99], [3.179, 7.731, 19.896], [8.458, 6.115, 22.459], [2.17, 9.189, 16.429], [8.769, 6.186, 20.354], [10.211, 7.709, 19.842], [5.324, 6.307, 14.468], [1.389, 1.299, 20.361], [6.701, 2.279, 21.984], [9.995, 2.103, 19.908], [1.446, 2.226, 23.927], [9.485, 8.062, 15.279], [3.201, 3.522, 23.566], [1.53, 8.942, 19.645], [6.702, 3.529, 23.57], [8.432, 3.391, 20.326], [4.956, 9.921, 23.986], [3.205, 2.015, 19.782], [10.199, 7.522, 21.968], [1.623, 5.103, 18.383], [8.354, 0.929, 20.311], [2.79, 6.794, 18.095], [2.323, 10.477, 14.842], [4.939, 0.559, 17.201], [6.706, 10.249, 22.173], [8.458, 9.927, 23.984], [6.84, 2.186, 19.602], [3.206, 4.993, 22.174], [1.459, 6.308, 20.31], [6.722, 9.178, 19.93], [10.202, 10.248, 22.162], [4.712, 8.945, 20.029], [3.2, 2.272, 21.978], [10.485, 1.205, 18.113], [4.956, 0.864, 22.464], [10.206, 8.776, 23.552], [1.453, 0.86, 22.451], [10.194, 2.276, 21.972], [0.025, 3.791, 18.874], [4.566, 4.014, 15.826], [0.947, 9.231, 13.762], [8.454, 2.234, 23.936], [4.956, 6.112, 22.463], [3.409, 1.368, 15.79], [3.207, 8.774, 23.556], [6.716, 7.527, 21.977], [3.209, 7.52, 21.974], [3.208, 10.245, 22.166], [4.95, 4.673, 23.994], [10.046, 8.862, 18.003], [5.033, 1.434, 20.4], [1.455, 7.479, 23.922], [5.245, 5.887, 17.425], [1.169, 10.039, 17.949], [8.727, 4.824, 18.918], [8.465, 7.483, 23.934], [6.705, 5.0, 22.18], [1.462, 3.943, 16.668], [8.453, 0.868, 22.458], [1.455, 6.107, 22.455], [6.331, 4.094, 16.941], [4.948, 2.23, 23.94], [6.518, 0.17, 18.589], [4.961, 7.48, 23.932], [8.455, 4.677, 23.991], [10.204, 4.994, 22.17], [2.87, 3.831, 19.205], [6.711, 8.777, 23.562], [10.201, 3.523, 23.562], [1.456, 9.921, 23.977], [10.074, 2.559, 16.438], [9.533, 9.944, 14.123], [7.993, 5.43, 17.038], [5.195, 5.836, 12.682], [9.422, 7.725, 12.669], [10.187, 6.308, 18.209], [5.46, 2.493, 17.977], [6.805, 7.455, 18.757], [3.843, 7.461, 16.114], [8.658, 7.47, 17.117], [3.105, 0.627, 18.311], [0.401, 3.256, 14.35], [2.324, 6.456, 15.093], [5.074, 7.94, 12.19], [8.602, 2.981, 11.606], [2.957, 5.028, 12.516], [0.602, 7.178, 14.077], [0.49, 0.582, 15.65], [8.559, 1.177, 15.159], [8.335, 5.332, 12.075], [4.77, 6.274, 20.173], [6.01, 0.928, 15.533], [2.996, 3.428, 14.903]]}, "structure_after_r2SCAN": {"cell_angstrom": [10.5, 10.5, 29.0], "elements": "Si O Si O O O O O O Si O O O O Si Si O Si O Si O O O O Si O Si Si O O Si O O Si Si Si O O O Si O Si O O O Si Si Si Si O O O O O O O O O O O Si Si O O Si O O Si O O O O O O O Hf Hf O O Hf O O O Hf O O Hf O Hf O O Hf O Hf O O Hf Hf O O Hf O O Hf O O O O Hf Hf Hf O O O O O Hf O Hf O O O O O O O O Hf Hf O O O Hf Hf Hf O O O O O O Hf Hf O Ce Ce O Ce O O O O Ce Lu O O O O Ce O Lu O O O O O Ce", "tags": "00010100001101010001111001111001111101100101001000011001000111011110001111212111112121212121211111221211212122221112212222211211122122121222122211111111111111111111111", "positions_angstrom": [[9.522, 5.212, 6.228], [1.116, 10.161, 7.439], [8.882, 2.516, 6.221], [8.639, 2.672, 17.894], [2.77, 6.05, 5.396], [7.124, 1.736, 13.079], [8.828, 3.955, 5.444], [6.67, 3.954, 8.794], [2.35, 8.626, 5.514], [1.227, 9.735, 5.849], [5.33, 9.152, 16.818], [4.69, 2.713, 13.075], [7.623, 1.512, 5.954], [4.169, 8.463, 9.651], [9.323, 7.994, 6.168], [3.42, 4.513, 8.969], [2.025, 3.406, 5.133], [4.542, 7.228, 8.679], [2.175, 1.933, 7.184], [0.843, 2.267, 13.151], [2.233, 1.538, 13.454], [0.196, 1.262, 8.986], [0.914, 3.278, 11.82], [5.944, 7.46, 7.86], [6.15, 8.318, 6.48], [2.934, 9.427, 11.608], [6.222, 6.083, 18.915], [10.35, 8.118, 9.233], [2.727, 0.252, 9.361], [8.635, 5.38, 7.596], [1.447, 2.0, 5.727], [7.837, 3.106, 15.305], [6.11, 2.327, 10.803], [5.618, 1.717, 12.287], [9.746, 6.416, 11.693], [1.819, 4.634, 11.567], [1.71, 0.561, 5.006], [4.213, 3.138, 9.252], [5.222, 0.156, 12.072], [3.375, 7.465, 5.964], [9.518, 6.581, 5.386], [7.244, 1.665, 14.753], [7.717, 8.217, 6.06], [4.422, 5.764, 9.329], [3.365, 7.484, 7.589], [2.111, 4.739, 6.11], [2.766, 9.228, 10.017], [8.258, 4.146, 8.571], [6.875, 0.624, 7.12], [3.033, 4.495, 7.405], [9.944, 7.774, 7.674], [8.506, 1.336, 10.275], [0.841, 5.9, 12.013], [5.924, 9.937, 6.573], [8.842, 2.826, 7.819], [9.626, 9.475, 9.725], [4.935, 7.755, 5.509], [0.576, 4.932, 6.608], [10.242, 9.147, 5.48], [1.454, 8.34, 9.59], [9.231, 0.437, 9.148], [5.76, 2.671, 9.241], [5.98, 1.523, 8.113], [9.777, 6.876, 10.124], [4.328, 9.339, 12.489], [9.08, 4.127, 9.931], [3.98, 9.424, 14.058], [1.67, 0.915, 8.336], [10.326, 1.927, 5.85], [8.086, 10.448, 7.966], [2.153, 4.648, 9.974], [10.065, 1.356, 12.726], [9.008, 8.744, 20.177], [6.976, 4.61, 19.018], [1.824, 4.584, 23.96], [3.575, 7.64, 19.92], [8.829, 6.029, 22.43], [2.45, 9.279, 16.518], [9.146, 6.108, 20.313], [10.596, 7.618, 19.843], [5.793, 6.82, 14.729], [1.726, 1.153, 20.258], [7.072, 2.193, 21.954], [10.342, 2.037, 19.832], [1.818, 2.14, 23.897], [9.955, 7.887, 15.246], [3.573, 3.436, 23.536], [1.92, 8.857, 19.803], [7.074, 3.443, 23.54], [8.796, 3.335, 20.295], [5.327, 9.835, 23.956], [3.543, 2.001, 19.823], [10.571, 7.436, 21.939], [1.998, 5.046, 18.353], [8.702, 0.858, 20.268], [3.144, 6.798, 18.076], [2.476, 10.463, 14.884], [5.269, 0.578, 17.278], [7.077, 10.163, 22.143], [8.83, 9.841, 23.954], [7.203, 2.143, 19.606], [3.577, 4.907, 22.144], [1.843, 6.206, 20.275], [7.13, 9.139, 19.924], [10.574, 10.162, 22.132], [5.087, 8.881, 19.961], [3.572, 2.186, 21.948], [10.889, 1.141, 18.002], [5.327, 0.778, 22.434], [10.577, 8.69, 23.522], [1.825, 0.774, 22.421], [10.566, 2.19, 21.942], [0.455, 3.751, 18.919], [5.163, 4.266, 15.374], [1.279, 9.116, 13.72], [8.825, 2.148, 23.906], [5.327, 6.026, 22.433], [3.39, 1.448, 15.926], [3.579, 8.688, 23.526], [7.087, 7.441, 21.948], [3.581, 7.434, 21.944], [3.579, 10.159, 22.136], [5.321, 4.587, 23.964], [10.501, 8.791, 18.036], [5.394, 1.43, 20.346], [1.827, 7.393, 23.892], [5.576, 5.858, 17.428], [1.595, 10.013, 18.198], [9.137, 4.765, 18.899], [8.837, 7.397, 23.904], [7.076, 4.914, 22.15], [1.997, 4.143, 16.54], [8.825, 0.782, 22.428], [1.826, 6.021, 22.426], [6.651, 4.134, 16.798], [5.32, 2.144, 23.91], [6.873, 0.178, 18.558], [5.332, 7.394, 23.902], [8.826, 4.591, 23.961], [10.576, 4.908, 22.14], [3.291, 3.774, 19.129], [7.082, 8.691, 23.532], [10.573, 3.437, 23.532], [1.828, 9.835, 23.947], [10.001, 2.281, 16.293], [9.771, 9.727, 13.945], [8.379, 5.317, 16.974], [4.914, 6.045, 13.191], [9.724, 7.712, 12.647], [10.575, 6.228, 18.174], [5.911, 2.535, 17.854], [7.191, 7.409, 18.712], [4.246, 7.539, 16.246], [9.111, 7.393, 17.08], [3.53, 0.579, 18.378], [0.489, 3.234, 14.407], [3.039, 6.523, 14.655], [5.051, 7.93, 12.187], [8.748, 2.961, 11.608], [3.076, 4.764, 12.54], [1.071, 7.081, 14.024], [0.497, 0.532, 15.318], [8.448, 0.583, 15.138], [8.797, 5.194, 12.193], [5.174, 6.187, 20.148], [5.883, 1.128, 15.39], [3.267, 3.326, 14.996]]}, "run_times": ["melt and quench of 2 cells with the learned potential PET-MAD, 64 runs (167 atoms): 2,022 to 11,481 s each on 4 vCPUs (AMD EPYC, Intel Xeon).", "r²SCAN relaxation, 128 runs (167 atoms): 419 to 11,751 s each on 16 vCPUs (AMD EPYC, Intel Xeon).", "HSE06 single point, 4 runs (167 atoms): 603 to 1,278 s each on 16 vCPUs (AMD EPYC, Intel Xeon)."]}